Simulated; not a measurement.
{"formula": "PbTiO4", "space_group": "I4_1md", "property": "electronic permittivity and Born charges", "method": {"name": "HSE06 perturbation theory, with the ions held, on the structure from r²SCAN", "program": "dft", "known_error": "In our tests of HSE06 on 19 crystals without moments, the electronic permittivity was typically 2% from the measured one, and at worst 35% too low."}, "notes": ["The indices and the reflectance, at normal incidence, hold well below the gap and above the vibrations, and the polarisability is by Clausius and Mossotti's relation. A single permittivity is a mean over directions, and the single index and the reflectance follow from the mean electronic permittivity. The principal indices are listed lowest first, and the birefringence is their spread.", "Tensors have x along a and y in the plane of a and b, and a Born tensor is that of the atom at its site's listed position, with a row for each direction of the field. An element's sites are numbered in the structure's order.", "The structure's stability wasn't tested in HSE06.", "The values leave out spin–orbit coupling.", "The remaining notes are on the crystal's structure and ground state.", "The gap in r²SCAN is typically 20 to 30% too narrow, by our tests."], "values": {"electronic_permittivity": 5.81, "refractive_index": 2.41, "principal_refractive_indices": [2.333, 2.333, 2.555], "birefringence": 0.221, "reflectance_below_the_gap": 0.171, "electronic_polarisability_Å3_per_formula_unit": 10.7, "electronic_permittivity_tensor": [[5.45, 0, 0], [0, 5.45, 0], [0, 0, 6.53]], "born_charges_e": [{"site": "Pb", "mean": 4.86, "tensor": [[3.74, 0, 0], [0, 5.28, 0], [0, 0, 5.56]]}, {"site": "Ti", "mean": 6.4, "tensor": [[5.59, 0, 0], [0, 6.41, 0], [0, 0, 7.2]]}, {"site": "O1", "mean": -2.92, "tensor": [[-1.32, 0, 0], [0, -4.25, -0.77], [0, -0.77, -3.19]]}, {"site": "O2", "mean": -2.71, "tensor": [[-1.4, 0, 0], [0, -3.54, 0.82], [0, 0.79, -3.19]]}]}, "structure": {"cell": {"a": 6.745, "c": 6.41}, "sites": [["Pb", "4a", 0, 0, 0], ["Ti", "4a", 0, 0, 0.4947], ["O", "8b", 0, 0.3021, 0.5214], ["O", "8b", 0, 0.3105, 0.9758]], "relaxed_in": "r²SCAN", "starting_structure": "a calculated one from the Alexandria database"}, "ground_state": {"method": "r²SCAN", "program": "dft", "energy_above_hull_meV_per_atom": 75, "magnetic_order": "none"}, "run_times": {"this_property": ["HSE06 single point (12 atoms, 3×3×3 k-mesh): 13 s on 16 vCPUs (AMD EPYC).", "HSE06 DFPT permittivity and Born charges with their ground state (12 atoms, 3×3×3 k-mesh, 4×4×4 k-mesh for the field's response in a reduced basis, 8×8×8 k-mesh for the sum of the electric susceptibility, 3×3×3 k-mesh for the exact exchange in that response): 9.2 min on 16 vCPUs (AMD EPYC).", "Together these used 2.5 vCPU-hours."]}}